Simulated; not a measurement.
{"material": "amorphous Zr₀.₉Ba₀.₁O₁.₉ on 4H-SiC", "family": "amorphous insulators on GaN and silicon carbide", "design": {"channel": "4H-SiC", "host": "Zr", "guest": "Ba", "share": 0.1, "nitrogen": 0}, "what": "one periodic stack of amorphous Zr₀.₉Ba₀.₁O₁.₉ and 4H-SiC(0001), with two interfaces", "formula": "Ba3Zr28C120H24O71Si120", "method": "Quenched from the melt with the learned potential PET-MAD, and partly relaxed in r²SCAN with the channel's inner planes held. The barriers use this stack's line-up, HSE06 edges for the channel, and dielectric-dependent PBE0 edges for the vibrating glass. The channel is two mirrored halves, whose backs are capped with hydrogen and face each other across a gap.", "check_against_measurements": {"summary": "Barriers for holes were compared with 18 photoemission values from three groups, mostly of simple oxides on GaN. A change of insulator within one group's values was 0.63 eV off, against 1.03 eV for predicting no change, but among the metal oxides alone it was hardly better than predicting no change. Barriers for electrons failed the same check (1.6 eV off, no better than no change), and oxynitrides, the interface's own dipole and the other properties are unchecked.", "properties": {"barrier for holes": {"bar": "missed, with an error in a change of 0.63 eV, where 0.5 was allowed and predicting no change gives 1.03", "least_change_taken_as_resolved": "0.65 eV"}}, "failed": {"barrier for electrons": "an error in a change of 1.63 eV, against a bar of 0.50 and 1.60 for predicting no change"}}, "known_limit": "Against 12 measured cases on GaN and SiC, ten of this method's conduction edges were within about 0.8 eV, as often high as low. MgO's was about 3 eV too low, and that of an oxide of Al and Ti 1.5 eV too high. So a change in the barrier for electrons between insulators was no better than predicting none.", "caveats": ["By our own rule, a cell is partly crystallised if its cations' strongest Bragg peak is over half a perfect crystal's. Glassy ones have 0.15 to 0.4 of it, and some lie between.", "The hybrid's gaps of these glasses can miss those of real films by about 2 eV either way. Silica's is 9.9 eV against a measured 8.9 (Afanas'ev and Stesmans, 2000), and MgO's barriers on GaN are 2.3 eV for holes and 0.1 for electrons, against a measured 1.2 and 2.8 (Supardan and colleagues, 2019)."], "quench_ps": 13.8, "partly_crystallised": false, "strongest_bragg_peak_of_the_cations": 0.392, "barriers_ev": {"electrons": 0.155, "holes": 2.285}, "r2scan_gap_at_one_k_point_ev": 2.734, "largest_force_left_ev_angstrom": 0.092, "structure_from_learned_potential": {"lattice_angstrom": [[9.228, 5.328, 0.0], [-9.228, 5.328, 0.0], [0.0, 0.0, 43.327]], "sites_fractional": [["Si", 0.9985, 0.5011, 0.6327], ["Si", 0.1645, 0.8295, 0.6331], ["Si", 0.9995, 0.9975, 0.6338], ["Si", 0.1709, 0.3332, 0.6333], ["Si", 0.3342, 0.6665, 0.6326], ["Si", 0.3362, 0.1669, 0.6336], ["Si", 0.5024, 0.505, 0.6318], ["Si", 0.6684, 0.8367, 0.6323], ["Si", 0.499, 0.9979, 0.6324], ["Si", 0.6686, 0.3317, 0.6312], ["Si", 0.8326, 0.666, 0.6321], ["Si", 0.833, 0.1636, 0.6336], ["C", 0.1665, 0.6637, 0.6181], ["C", 0.3334, 0.9997, 0.6186], ["C", 0.1677, 0.1652, 0.6193], ["C", 0.3337, 0.4994, 0.6179], ["C", 0.5005, 0.8331, 0.6179], ["C", 0.5018, 0.3354, 0.6186], ["C", 0.6678, 0.6698, 0.6179], ["C", 0.8352, 0.001, 0.6183], ["C", 0.6679, 0.1644, 0.6179], ["C", 0.8336, 0.4996, 0.6174], ["C", 0.9989, 0.8328, 0.6182], ["C", 0.0006, 0.3323, 0.6198], ["Si", 0.1664, 0.6659, 0.5746], ["Si", 0.3331, 1.0, 0.5749], ["Si", 0.1668, 0.1661, 0.5751], ["Si", 0.3331, 0.4997, 0.5744], ["Si", 0.5, 0.8333, 0.5744], ["Si", 0.5, 0.3335, 0.5746], ["Si", 0.6669, 0.6674, 0.5743], ["Si", 0.8336, 0.0002, 0.5746], ["Si", 0.667, 0.166, 0.5744], ["Si", 0.8337, 0.5001, 0.5741], ["Si", 0.9997, 0.8334, 0.5747], ["Si", 0.0, 0.333, 0.5751], ["C", 0.1667, 0.5, 0.56], ["C", 0.3333, 0.8333, 0.56], ["C", 0.1667, 1.0, 0.56], ["C", 0.3333, 0.3333, 0.56], ["C", 0.5, 0.6667, 0.56], ["C", 0.5, 0.1667, 0.56], ["C", 0.6667, 0.5, 0.56], ["C", 0.8333, 0.8333, 0.56], ["C", 0.6667, 1.0, 0.56], ["C", 0.8333, 0.3333, 0.56], ["C", 0.0, 0.6667, 0.56], ["C", 0.0, 0.1667, 0.56], ["Si", 0.1667, 0.5, 0.5163], ["Si", 0.3333, 0.8333, 0.5163], ["Si", 0.1667, 1.0, 0.5163], ["Si", 0.3333, 0.3333, 0.5163], ["Si", 0.5, 0.6667, 0.5163], ["Si", 0.5, 0.1667, 0.5163], ["Si", 0.6667, 0.5, 0.5163], ["Si", 0.8333, 0.8333, 0.5163], ["Si", 0.6667, 1.0, 0.5163], ["Si", 0.8333, 0.3333, 0.5163], ["Si", 0.0, 0.6667, 0.5163], ["Si", 0.0, 0.1667, 0.5163], ["C", 0.1667, 0.6667, 0.5017], ["C", 0.3333, 0.0, 0.5017], ["C", 0.1667, 0.1667, 0.5017], ["C", 0.3333, 0.5, 0.5017], ["C", 0.5, 0.8333, 0.5017], ["C", 0.5, 0.3333, 0.5017], ["C", 0.6667, 0.6667, 0.5017], ["C", 0.8333, 0.0, 0.5017], ["C", 0.6667, 0.1667, 0.5017], ["C", 0.8333, 0.5, 0.5017], ["C", 0.0, 0.8333, 0.5017], ["C", 0.0, 0.3333, 0.5017], ["Si", 0.1667, 0.6667, 0.4581], ["Si", 0.3333, 0.0, 0.4581], ["Si", 0.1667, 0.1667, 0.4581], ["Si", 0.3333, 0.5, 0.4581], ["Si", 0.5, 0.8333, 0.4581], ["Si", 0.5, 0.3333, 0.4581], ["Si", 0.6667, 0.6667, 0.4581], ["Si", 0.8333, 0.0, 0.4581], ["Si", 0.6667, 0.1667, 0.4581], ["Si", 0.8333, 0.5, 0.4581], ["Si", 0.0, 0.8333, 0.4581], ["Si", 0.0, 0.3333, 0.4581], ["C", 1.0, 0.5, 0.4438], ["C", 0.1667, 0.8333, 0.4438], ["C", 0.0, 0.0, 0.4438], ["C", 0.1667, 0.3333, 0.4438], ["C", 0.3333, 0.6667, 0.4438], ["C", 0.3333, 0.1667, 0.4438], ["C", 0.5, 0.5, 0.4438], ["C", 0.6667, 0.8333, 0.4438], ["C", 0.5, 1.0, 0.4438], ["C", 0.6667, 0.3333, 0.4438], ["C", 0.8333, 0.6667, 0.4438], ["C", 0.8333, 0.1667, 0.4438], ["Si", 1.0, 0.5, 0.4], ["Si", 0.1667, 0.8333, 0.4], ["Si", 0.0, 0.0, 0.4], ["Si", 0.1667, 0.3333, 0.4], ["Si", 0.3333, 0.6667, 0.4], ["Si", 0.3333, 0.1667, 0.4], ["Si", 0.5, 0.5, 0.4], ["Si", 0.6667, 0.8333, 0.4], ["Si", 0.5, 1.0, 0.4], ["Si", 0.6667, 0.3333, 0.4], ["Si", 0.8333, 0.6667, 0.4], ["Si", 0.8333, 0.1667, 0.4], ["C", 0.1667, 0.6667, 0.3855], ["C", 0.3333, 0.0, 0.3855], ["C", 0.1667, 0.1667, 0.3855], ["C", 0.3333, 0.5, 0.3855], ["C", 0.5, 0.8333, 0.3855], ["C", 0.5, 0.3333, 0.3855], ["C", 0.6667, 0.6667, 0.3855], ["C", 0.8333, 0.0, 0.3855], ["C", 0.6667, 0.1667, 0.3855], ["C", 0.8333, 0.5, 0.3855], ["C", 0.0, 0.8333, 0.3855], ["C", 0.0, 0.3333, 0.3855], ["H", 0.1667, 0.6667, 0.3608], ["H", 0.3333, 0.0, 0.3608], ["H", 0.1667, 0.1667, 0.3608], ["H", 0.3333, 0.5, 0.3608], ["H", 0.5, 0.8333, 0.3608], ["H", 0.5, 0.3333, 0.3608], ["H", 0.6667, 0.6667, 0.3608], ["H", 0.8333, 0.0, 0.3608], ["H", 0.6667, 0.1667, 0.3608], ["H", 0.8333, 0.5, 0.3608], ["H", 0.0, 0.8333, 0.3608], ["H", 0.0, 0.3333, 0.3608], ["Si", 0.9966, 0.4996, 0.0005], ["Si", 0.1686, 0.8356, 0.0], ["Si", 0.0021, 0.0043, 0.0001], ["Si", 0.1662, 0.3351, 0.0001], ["Si", 0.3283, 0.6649, 0.0004], ["Si", 0.3328, 0.1707, 0.9978], ["Si", 0.4981, 0.5019, 0.0003], ["Si", 0.6644, 0.8344, 0.999], ["Si", 0.5005, 0.0086, 0.9997], ["Si", 0.6663, 0.3356, 0.9994], ["Si", 0.8325, 0.6682, 0.0006], ["Si", 0.8303, 0.1673, 0.9999], ["C", 0.1646, 0.6667, 0.0148], ["C", 0.3333, 0.0039, 0.0141], ["C", 0.1675, 0.17, 0.0147], ["C", 0.3323, 0.5014, 0.0145], ["C", 0.4966, 0.8358, 0.0133], ["C", 0.5004, 0.3362, 0.0138], ["C", 0.6648, 0.6687, 0.0144], ["C", 0.8316, 0.0007, 0.0138], ["C", 0.6668, 0.1703, 0.0144], ["C", 0.8315, 0.5006, 0.0148], ["C", 0.0008, 0.8357, 0.0139], ["C", 0.9981, 0.333, 0.0143], ["Si", 0.1664, 0.6668, 0.0582], ["Si", 0.3333, 0.0009, 0.0577], ["Si", 0.1671, 0.1673, 0.0579], ["Si", 0.3332, 0.5001, 0.0582], ["Si", 0.4992, 0.8339, 0.0576], ["Si", 0.5, 0.3337, 0.0577], ["Si", 0.6663, 0.667, 0.058], ["Si", 0.833, 0.0, 0.0577], ["Si", 0.6666, 0.1674, 0.0581], ["Si", 0.8327, 0.4998, 0.0582], ["Si", 0.0004, 0.8339, 0.0578], ["Si", 0.9995, 0.3329, 0.058], ["C", 0.1667, 0.5, 0.0725], ["C", 0.3333, 0.8333, 0.0725], ["C", 0.1667, 1.0, 0.0725], ["C", 0.3333, 0.3333, 0.0725], ["C", 0.5, 0.6667, 0.0725], ["C", 0.5, 0.1667, 0.0725], ["C", 0.6667, 0.5, 0.0725], ["C", 0.8333, 0.8333, 0.0725], ["C", 0.6667, 1.0, 0.0725], ["C", 0.8333, 0.3333, 0.0725], ["C", 0.0, 0.6667, 0.0725], ["C", 0.0, 0.1667, 0.0725], ["Si", 0.1667, 0.5, 0.1162], ["Si", 0.3333, 0.8333, 0.1162], ["Si", 0.1667, 1.0, 0.1162], ["Si", 0.3333, 0.3333, 0.1162], ["Si", 0.5, 0.6667, 0.1162], ["Si", 0.5, 0.1667, 0.1162], ["Si", 0.6667, 0.5, 0.1162], ["Si", 0.8333, 0.8333, 0.1162], ["Si", 0.6667, 1.0, 0.1162], ["Si", 0.8333, 0.3333, 0.1162], ["Si", 0.0, 0.6667, 0.1162], ["Si", 0.0, 0.1667, 0.1162], ["C", 0.1667, 0.6667, 0.1308], ["C", 0.3333, 0.0, 0.1308], ["C", 0.1667, 0.1667, 0.1308], ["C", 0.3333, 0.5, 0.1308], ["C", 0.5, 0.8333, 0.1308], ["C", 0.5, 0.3333, 0.1308], ["C", 0.6667, 0.6667, 0.1308], ["C", 0.8333, 0.0, 0.1308], ["C", 0.6667, 0.1667, 0.1308], ["C", 0.8333, 0.5, 0.1308], ["C", 0.0, 0.8333, 0.1308], ["C", 0.0, 0.3333, 0.1308], ["Si", 0.1667, 0.6667, 0.1744], ["Si", 0.3333, 0.0, 0.1744], ["Si", 0.1667, 0.1667, 0.1744], ["Si", 0.3333, 0.5, 0.1744], ["Si", 0.5, 0.8333, 0.1744], ["Si", 0.5, 0.3333, 0.1744], ["Si", 0.6667, 0.6667, 0.1744], ["Si", 0.8333, 0.0, 0.1744], ["Si", 0.6667, 0.1667, 0.1744], ["Si", 0.8333, 0.5, 0.1744], ["Si", 0.0, 0.8333, 0.1744], ["Si", 0.0, 0.3333, 0.1744], ["C", 1.0, 0.5, 0.1887], ["C", 0.1667, 0.8333, 0.1887], ["C", 0.0, 0.0, 0.1887], ["C", 0.1667, 0.3333, 0.1887], ["C", 0.3333, 0.6667, 0.1887], ["C", 0.3333, 0.1667, 0.1887], ["C", 0.5, 0.5, 0.1887], ["C", 0.6667, 0.8333, 0.1887], ["C", 0.5, 1.0, 0.1887], ["C", 0.6667, 0.3333, 0.1887], ["C", 0.8333, 0.6667, 0.1887], ["C", 0.8333, 0.1667, 0.1887], ["Si", 1.0, 0.5, 0.2325], ["Si", 0.1667, 0.8333, 0.2325], ["Si", 0.0, 0.0, 0.2325], ["Si", 0.1667, 0.3333, 0.2325], ["Si", 0.3333, 0.6667, 0.2325], ["Si", 0.3333, 0.1667, 0.2325], ["Si", 0.5, 0.5, 0.2325], ["Si", 0.6667, 0.8333, 0.2325], ["Si", 0.5, 1.0, 0.2325], ["Si", 0.6667, 0.3333, 0.2325], ["Si", 0.8333, 0.6667, 0.2325], ["Si", 0.8333, 0.1667, 0.2325], ["C", 0.1667, 0.6667, 0.247], ["C", 0.3333, 0.0, 0.247], ["C", 0.1667, 0.1667, 0.247], ["C", 0.3333, 0.5, 0.247], ["C", 0.5, 0.8333, 0.247], ["C", 0.5, 0.3333, 0.247], ["C", 0.6667, 0.6667, 0.247], ["C", 0.8333, 0.0, 0.247], ["C", 0.6667, 0.1667, 0.247], ["C", 0.8333, 0.5, 0.247], ["C", 0.0, 0.8333, 0.247], ["C", 0.0, 0.3333, 0.247], ["H", 0.1667, 0.6667, 0.2717], ["H", 0.3333, 0.0, 0.2717], ["H", 0.1667, 0.1667, 0.2717], ["H", 0.3333, 0.5, 0.2717], ["H", 0.5, 0.8333, 0.2717], ["H", 0.5, 0.3333, 0.2717], ["H", 0.6667, 0.6667, 0.2717], ["H", 0.8333, 0.0, 0.2717], ["H", 0.6667, 0.1667, 0.2717], ["H", 0.8333, 0.5, 0.2717], ["H", 0.0, 0.8333, 0.2717], ["H", 0.0, 0.3333, 0.2717], ["O", 0.8291, 0.3242, 0.721], ["O", 0.9024, 0.9889, 0.9045], ["Zr", 0.6241, 0.7182, 0.8145], ["Zr", 0.4944, 0.9316, 0.7639], ["O", 0.6423, 0.0821, 0.7963], ["Zr", 0.9515, 0.0214, 0.8289], ["O", 0.1686, 0.3424, 0.962], ["O", 0.1121, 0.2264, 0.8465], ["O", 0.9678, 0.182, 0.7902], ["O", 0.0696, 0.9299, 0.852], ["O", 0.1351, 0.4714, 0.7332], ["O", 0.411, 0.5162, 0.7274], ["O", 0.6628, 0.6038, 0.7827], ["O", 0.8323, 0.1572, 0.673], ["Zr", 0.6363, 0.1535, 0.7004], ["O", 0.9958, 0.5028, 0.9629], ["O", 0.6724, 0.8455, 0.6708], ["O", 0.8134, 0.8871, 0.7938], ["O", 0.9754, 0.1825, 0.7286], ["O", 0.477, 0.7459, 0.7893], ["Zr", 0.8301, 0.2103, 0.7645], ["Zr", 0.7066, 0.2174, 0.9227], ["O", 0.1767, 0.8288, 0.9624], ["Zr", 0.06, 0.3584, 0.8721], ["Zr", 0.4882, 0.8453, 0.9379], ["O", 0.5271, 0.5355, 0.8413], ["O", 0.1558, 0.5807, 0.7913], ["O", 0.9448, 0.3887, 0.8426], ["Zr", 0.5979, 0.3981, 0.8662], ["O", 0.7133, 0.7781, 0.7258], ["Zr", 0.6706, 0.5223, 0.9341], ["O", 0.3344, 0.1748, 0.9612], ["O", 0.403, 0.7628, 0.7329], ["O", 0.827, 0.1699, 0.9613], ["O", 0.6757, 0.3231, 0.6691], ["Zr", 0.8481, 0.9748, 0.7055], ["Zr", 0.8434, 0.754, 0.761], ["O", 0.4995, 0.0978, 0.7355], ["O", 0.648, 0.8316, 0.9613], ["O", 0.4747, 0.4131, 0.9037], ["Zr", 0.8157, 0.5115, 0.701], ["O", 0.7288, 0.4097, 0.9057], ["Zr", 0.6062, 0.0452, 0.8447], ["Zr", 0.1138, 0.1571, 0.7616], ["O", 0.8212, 0.3773, 0.7825], ["O", 0.2898, 0.2136, 0.7362], ["Zr", 0.4141, 0.3505, 0.7023], ["O", 0.5431, 0.8205, 0.8526], ["Zr", 0.2973, 0.57, 0.7632], ["O", 0.9909, 0.741, 0.797], ["O", 0.6964, 0.0319, 0.7333], ["O", 0.4823, 0.6876, 0.9073], ["Zr", 0.1217, 0.6568, 0.9333], ["Zr", 0.9687, 0.5336, 0.8105], ["Zr", 0.9218, 0.7192, 0.8674], ["O", 0.1804, 0.5367, 0.904], ["Zr", 0.5023, 0.6948, 0.7006], ["O", 0.6069, 0.1945, 0.8731], ["Zr", 0.0285, 0.3568, 0.6983], ["O", 0.6338, 0.9947, 0.9069], ["O", 0.8192, 0.6574, 0.9633], ["O", 0.9899, 0.9577, 0.7396], ["O", 0.3488, 0.1828, 0.6716], ["O", 0.1769, 0.338, 0.6717], ["O", 0.9006, 0.2685, 0.9068], ["O", 0.5143, 0.024, 0.9613], ["O", 0.5082, 0.0042, 0.6703], ["O", 0.799, 0.0562, 0.8511], ["Ba", 0.5393, 0.3145, 0.7766], ["O", 0.6697, 0.3373, 0.9609], ["O", 0.7925, 0.5317, 0.844], ["O", 0.7407, 0.6704, 0.8982], ["O", 0.9172, 0.6526, 0.7337], ["O", 0.317, 0.9258, 0.7796], ["O", 0.32, 0.6569, 0.9612], ["O", 0.1119, 0.7001, 0.847], ["O", 0.6075, 0.4023, 0.7193], ["O", 0.3512, 0.6699, 0.67], ["O", 0.0165, 0.7197, 0.9066], ["O", 0.2908, 0.3859, 0.7857], ["Zr", 0.7058, 0.8479, 0.8881], ["Zr", 0.3191, 0.7242, 0.8668], ["O", 0.0094, 0.0219, 0.9627], ["O", 0.1559, 0.8157, 0.6692], ["O", 0.8193, 0.6468, 0.6694], ["Zr", 0.3151, 0.3701, 0.8307], ["Ba", 0.2126, 0.9276, 0.7167], ["Ba", 0.2253, 0.029, 0.9156], ["O", 0.9851, 0.9928, 0.6718], ["O", 0.1378, 0.0552, 0.7985], ["O", 0.4932, 0.5036, 0.9615], ["O", 0.3736, 0.9204, 0.8429], ["Zr", 0.3312, 0.467, 0.9262], ["O", 0.4278, 0.2639, 0.8379], ["O", 0.7947, 0.8105, 0.849], ["O", 0.502, 0.5201, 0.6701], ["Zr", 0.9861, 0.1566, 0.9338], ["O", 0.9811, 0.4912, 0.6714], ["Zr", 0.1869, 0.8913, 0.8166], ["O", 0.2638, 0.516, 0.8509], ["O", 0.3176, 0.8216, 0.9078], ["O", 0.1688, 0.2798, 0.9065]]}, "structure_after_r2scan": {"lattice_angstrom": [[9.228, 5.328, 0.0], [-9.228, 5.328, 0.0], [0.0, 0.0, 43.327]], "sites_fractional": [["Si", 0.9989, 0.4999, 0.6326], ["Si", 0.1644, 0.8287, 0.6332], ["Si", 0.9992, 0.996, 0.6336], ["Si", 0.1702, 0.332, 0.633], ["Si", 0.3349, 0.6658, 0.6326], ["Si", 0.3352, 0.1654, 0.6333], ["Si", 0.5018, 0.5027, 0.6318], ["Si", 0.6683, 0.8352, 0.6323], ["Si", 0.4988, 0.9972, 0.6323], ["Si", 0.6684, 0.3299, 0.6312], ["Si", 0.8324, 0.6642, 0.6322], ["Si", 0.8329, 0.1621, 0.6336], ["C", 0.167, 0.6632, 0.6183], ["C", 0.3331, 0.9986, 0.6186], ["C", 0.1671, 0.164, 0.6192], ["C", 0.3336, 0.4984, 0.6178], ["C", 0.5007, 0.8326, 0.618], ["C", 0.5018, 0.3339, 0.6186], ["C", 0.6675, 0.6682, 0.6181], ["C", 0.8348, 0.9995, 0.6183], ["C", 0.6678, 0.1633, 0.6179], ["C", 0.8335, 0.4983, 0.6175], ["C", 0.9987, 0.8313, 0.6182], ["C", 0.0004, 0.3313, 0.6197], ["Si", 0.1666, 0.6658, 0.5747], ["Si", 0.3331, 0.9998, 0.5749], ["Si", 0.1666, 0.1658, 0.575], ["Si", 0.3331, 0.4996, 0.5744], ["Si", 0.5, 0.8332, 0.5745], ["Si", 0.5001, 0.3334, 0.5746], ["Si", 0.6668, 0.6672, 0.5744], ["Si", 0.8335, 0.9999, 0.5746], ["Si", 0.6671, 0.1658, 0.5744], ["Si", 0.8337, 0.4999, 0.5742], ["Si", 0.9996, 0.8332, 0.5747], ["Si", 0.9999, 0.3328, 0.575], ["C", 0.1667, 0.5, 0.56], ["C", 0.3333, 0.8333, 0.56], ["C", 0.1667, 1.0, 0.56], ["C", 0.3333, 0.3333, 0.56], ["C", 0.5, 0.6667, 0.56], ["C", 0.5, 0.1667, 0.56], ["C", 0.6667, 0.5, 0.56], ["C", 0.8333, 0.8333, 0.56], ["C", 0.6667, 1.0, 0.56], ["C", 0.8333, 0.3333, 0.56], ["C", 0.0, 0.6667, 0.56], ["C", 0.0, 0.1667, 0.56], ["Si", 0.1667, 0.5, 0.5163], ["Si", 0.3333, 0.8333, 0.5163], ["Si", 0.1667, 1.0, 0.5163], ["Si", 0.3333, 0.3333, 0.5163], ["Si", 0.5, 0.6667, 0.5163], ["Si", 0.5, 0.1667, 0.5163], ["Si", 0.6667, 0.5, 0.5163], ["Si", 0.8333, 0.8333, 0.5163], ["Si", 0.6667, 1.0, 0.5163], ["Si", 0.8333, 0.3333, 0.5163], ["Si", 0.0, 0.6667, 0.5163], ["Si", 0.0, 0.1667, 0.5163], ["C", 0.1667, 0.6667, 0.5017], ["C", 0.3333, 0.0, 0.5017], ["C", 0.1667, 0.1667, 0.5017], ["C", 0.3333, 0.5, 0.5017], ["C", 0.5, 0.8333, 0.5017], ["C", 0.5, 0.3333, 0.5017], ["C", 0.6667, 0.6667, 0.5017], ["C", 0.8333, 0.0, 0.5017], ["C", 0.6667, 0.1667, 0.5017], ["C", 0.8333, 0.5, 0.5017], ["C", 0.0, 0.8333, 0.5017], ["C", 0.0, 0.3333, 0.5017], ["Si", 0.1667, 0.6667, 0.4581], ["Si", 0.3333, 0.0, 0.4581], ["Si", 0.1667, 0.1667, 0.4581], ["Si", 0.3333, 0.5, 0.4581], ["Si", 0.5, 0.8333, 0.4581], ["Si", 0.5, 0.3333, 0.4581], ["Si", 0.6667, 0.6667, 0.4581], ["Si", 0.8333, 0.0, 0.4581], ["Si", 0.6667, 0.1667, 0.4581], ["Si", 0.8333, 0.5, 0.4581], ["Si", 0.0, 0.8333, 0.4581], ["Si", 0.0, 0.3333, 0.4581], ["C", 1.0, 0.5, 0.4438], ["C", 0.1667, 0.8333, 0.4438], ["C", 0.0, 0.0, 0.4438], ["C", 0.1667, 0.3333, 0.4438], ["C", 0.3333, 0.6667, 0.4438], ["C", 0.3333, 0.1667, 0.4438], ["C", 0.5, 0.5, 0.4438], ["C", 0.6667, 0.8333, 0.4438], ["C", 0.5, 1.0, 0.4438], ["C", 0.6667, 0.3333, 0.4438], ["C", 0.8333, 0.6667, 0.4438], ["C", 0.8333, 0.1667, 0.4438], ["Si", 1.0, 0.5, 0.4], ["Si", 0.1667, 0.8333, 0.4], ["Si", 0.0, 0.0, 0.4], ["Si", 0.1667, 0.3333, 0.4], ["Si", 0.3333, 0.6667, 0.4], ["Si", 0.3333, 0.1667, 0.4], ["Si", 0.5, 0.5, 0.4], ["Si", 0.6667, 0.8333, 0.4], ["Si", 0.5, 1.0, 0.4], ["Si", 0.6667, 0.3333, 0.4], ["Si", 0.8333, 0.6667, 0.4], ["Si", 0.8333, 0.1667, 0.4], ["C", 0.1667, 0.6667, 0.3855], ["C", 0.3333, 0.0, 0.3855], ["C", 0.1667, 0.1667, 0.3855], ["C", 0.3333, 0.5, 0.3855], ["C", 0.5, 0.8333, 0.3855], ["C", 0.5, 0.3333, 0.3855], ["C", 0.6667, 0.6667, 0.3855], ["C", 0.8333, 0.0, 0.3855], ["C", 0.6667, 0.1667, 0.3855], ["C", 0.8333, 0.5, 0.3855], ["C", 0.0, 0.8333, 0.3855], ["C", 0.0, 0.3333, 0.3855], ["H", 0.1667, 0.6667, 0.3608], ["H", 0.3333, 0.0, 0.3608], ["H", 0.1667, 0.1667, 0.3608], ["H", 0.3333, 0.5, 0.3608], ["H", 0.5, 0.8333, 0.3608], ["H", 0.5, 0.3333, 0.3608], ["H", 0.6667, 0.6667, 0.3608], ["H", 0.8333, 0.0, 0.3608], ["H", 0.6667, 0.1667, 0.3608], ["H", 0.8333, 0.5, 0.3608], ["H", 0.0, 0.8333, 0.3608], ["H", 0.0, 0.3333, 0.3608], ["Si", 0.9968, 0.4991, 0.0006], ["Si", 0.1682, 0.8348, 1.0], ["Si", 0.0021, 0.0035, 0.0002], ["Si", 0.1663, 0.3343, 0.0002], ["Si", 0.3286, 0.6644, 0.0005], ["Si", 0.3323, 0.1695, 0.9977], ["Si", 0.4983, 0.5011, 0.0004], ["Si", 0.6652, 0.8339, 0.9991], ["Si", 0.5003, 0.0075, 0.9996], ["Si", 0.6664, 0.3348, 0.9995], ["Si", 0.8324, 0.6675, 0.0006], ["Si", 0.8308, 0.167, 0.9999], ["C", 0.1648, 0.6662, 0.0148], ["C", 0.3332, 0.0029, 0.0138], ["C", 0.1674, 0.1693, 0.0147], ["C", 0.3325, 0.501, 0.0144], ["C", 0.4973, 0.8353, 0.0132], ["C", 0.5002, 0.3352, 0.0137], ["C", 0.6652, 0.6682, 0.0143], ["C", 0.8319, 0.0003, 0.0138], ["C", 0.6668, 0.1694, 0.0143], ["C", 0.8318, 0.5003, 0.0147], ["C", 0.0006, 0.835, 0.0138], ["C", 0.9985, 0.3328, 0.0142], ["Si", 0.1664, 0.6666, 0.0582], ["Si", 0.3333, 0.0007, 0.0576], ["Si", 0.1671, 0.1672, 0.0579], ["Si", 0.3331, 0.4999, 0.0582], ["Si", 0.4992, 0.8337, 0.0576], ["Si", 0.5, 0.3334, 0.0576], ["Si", 0.6663, 0.6669, 0.058], ["Si", 0.833, 0.9999, 0.0578], ["Si", 0.6666, 0.1673, 0.058], ["Si", 0.8327, 0.4997, 0.0581], ["Si", 0.0003, 0.8337, 0.0578], ["Si", 0.9996, 0.3327, 0.058], ["C", 0.1667, 0.5, 0.0725], ["C", 0.3333, 0.8333, 0.0725], ["C", 0.1667, 1.0, 0.0725], ["C", 0.3333, 0.3333, 0.0725], ["C", 0.5, 0.6667, 0.0725], ["C", 0.5, 0.1667, 0.0725], ["C", 0.6667, 0.5, 0.0725], ["C", 0.8333, 0.8333, 0.0725], ["C", 0.6667, 1.0, 0.0725], ["C", 0.8333, 0.3333, 0.0725], ["C", 0.0, 0.6667, 0.0725], ["C", 0.0, 0.1667, 0.0725], ["Si", 0.1667, 0.5, 0.1162], ["Si", 0.3333, 0.8333, 0.1162], ["Si", 0.1667, 1.0, 0.1162], ["Si", 0.3333, 0.3333, 0.1162], ["Si", 0.5, 0.6667, 0.1162], ["Si", 0.5, 0.1667, 0.1162], ["Si", 0.6667, 0.5, 0.1162], ["Si", 0.8333, 0.8333, 0.1162], ["Si", 0.6667, 1.0, 0.1162], ["Si", 0.8333, 0.3333, 0.1162], ["Si", 0.0, 0.6667, 0.1162], ["Si", 0.0, 0.1667, 0.1162], ["C", 0.1667, 0.6667, 0.1308], ["C", 0.3333, 0.0, 0.1308], ["C", 0.1667, 0.1667, 0.1308], ["C", 0.3333, 0.5, 0.1308], ["C", 0.5, 0.8333, 0.1308], ["C", 0.5, 0.3333, 0.1308], ["C", 0.6667, 0.6667, 0.1308], ["C", 0.8333, 0.0, 0.1308], ["C", 0.6667, 0.1667, 0.1308], ["C", 0.8333, 0.5, 0.1308], ["C", 0.0, 0.8333, 0.1308], ["C", 0.0, 0.3333, 0.1308], ["Si", 0.1667, 0.6667, 0.1744], ["Si", 0.3333, 0.0, 0.1744], ["Si", 0.1667, 0.1667, 0.1744], ["Si", 0.3333, 0.5, 0.1744], ["Si", 0.5, 0.8333, 0.1744], ["Si", 0.5, 0.3333, 0.1744], ["Si", 0.6667, 0.6667, 0.1744], ["Si", 0.8333, 0.0, 0.1744], ["Si", 0.6667, 0.1667, 0.1744], ["Si", 0.8333, 0.5, 0.1744], ["Si", 0.0, 0.8333, 0.1744], ["Si", 0.0, 0.3333, 0.1744], ["C", 1.0, 0.5, 0.1887], ["C", 0.1667, 0.8333, 0.1887], ["C", 0.0, 0.0, 0.1887], ["C", 0.1667, 0.3333, 0.1887], ["C", 0.3333, 0.6667, 0.1887], ["C", 0.3333, 0.1667, 0.1887], ["C", 0.5, 0.5, 0.1887], ["C", 0.6667, 0.8333, 0.1887], ["C", 0.5, 1.0, 0.1887], ["C", 0.6667, 0.3333, 0.1887], ["C", 0.8333, 0.6667, 0.1887], ["C", 0.8333, 0.1667, 0.1887], ["Si", 1.0, 0.5, 0.2325], ["Si", 0.1667, 0.8333, 0.2325], ["Si", 0.0, 0.0, 0.2325], ["Si", 0.1667, 0.3333, 0.2325], ["Si", 0.3333, 0.6667, 0.2325], ["Si", 0.3333, 0.1667, 0.2325], ["Si", 0.5, 0.5, 0.2325], ["Si", 0.6667, 0.8333, 0.2325], ["Si", 0.5, 1.0, 0.2325], ["Si", 0.6667, 0.3333, 0.2325], ["Si", 0.8333, 0.6667, 0.2325], ["Si", 0.8333, 0.1667, 0.2325], ["C", 0.1667, 0.6667, 0.247], ["C", 0.3333, 0.0, 0.247], ["C", 0.1667, 0.1667, 0.247], ["C", 0.3333, 0.5, 0.247], ["C", 0.5, 0.8333, 0.247], ["C", 0.5, 0.3333, 0.247], ["C", 0.6667, 0.6667, 0.247], ["C", 0.8333, 0.0, 0.247], ["C", 0.6667, 0.1667, 0.247], ["C", 0.8333, 0.5, 0.247], ["C", 0.0, 0.8333, 0.247], ["C", 0.0, 0.3333, 0.247], ["H", 0.1667, 0.6667, 0.2717], ["H", 0.3333, 0.0, 0.2717], ["H", 0.1667, 0.1667, 0.2717], ["H", 0.3333, 0.5, 0.2717], ["H", 0.5, 0.8333, 0.2717], ["H", 0.5, 0.3333, 0.2717], ["H", 0.6667, 0.6667, 0.2717], ["H", 0.8333, 0.0, 0.2717], ["H", 0.6667, 0.1667, 0.2717], ["H", 0.8333, 0.5, 0.2717], ["H", 0.0, 0.8333, 0.2717], ["H", 0.0, 0.3333, 0.2717], ["O", 0.8309, 0.3213, 0.7209], ["O", 0.9042, 0.9872, 0.9044], ["Zr", 0.626, 0.7129, 0.8146], ["Zr", 0.4966, 0.9253, 0.7641], ["O", 0.6434, 0.0755, 0.7966], ["Zr", 0.9529, 0.0161, 0.8292], ["O", 0.1679, 0.3402, 0.9619], ["O", 0.1121, 0.2207, 0.8466], ["O", 0.9685, 0.1735, 0.7904], ["O", 0.0705, 0.924, 0.8523], ["O", 0.1418, 0.4786, 0.7318], ["O", 0.4119, 0.5096, 0.7274], ["O", 0.6641, 0.5991, 0.7824], ["O", 0.8321, 0.1542, 0.673], ["Zr", 0.638, 0.1505, 0.7004], ["O", 0.9964, 0.5013, 0.9629], ["O", 0.6723, 0.8426, 0.6709], ["O", 0.814, 0.8806, 0.7941], ["O", 0.9807, 0.1822, 0.7289], ["O", 0.4776, 0.7374, 0.7895], ["Zr", 0.8316, 0.2036, 0.7649], ["Zr", 0.7079, 0.2143, 0.9224], ["O", 0.1756, 0.8263, 0.9623], ["Zr", 0.0614, 0.354, 0.8721], ["Zr", 0.4912, 0.8435, 0.938], ["O", 0.5278, 0.5288, 0.841], ["O", 0.1547, 0.5679, 0.791], ["O", 0.9474, 0.3845, 0.8425], ["Zr", 0.5988, 0.3948, 0.8664], ["O", 0.7163, 0.7745, 0.7256], ["Zr", 0.6711, 0.5169, 0.9348], ["O", 0.3323, 0.1736, 0.961], ["O", 0.4075, 0.7575, 0.733], ["O", 0.8285, 0.1683, 0.9614], ["O", 0.6763, 0.3202, 0.6691], ["Zr", 0.85, 0.9722, 0.7053], ["Zr", 0.8439, 0.7499, 0.7606], ["O", 0.5016, 0.0915, 0.7358], ["O", 0.6505, 0.8309, 0.9614], ["O", 0.4754, 0.4097, 0.9038], ["Zr", 0.8166, 0.5077, 0.7005], ["O", 0.7299, 0.4063, 0.9056], ["Zr", 0.6068, 0.0392, 0.8454], ["Zr", 0.1168, 0.1515, 0.7619], ["O", 0.8228, 0.3708, 0.7825], ["O", 0.2924, 0.2058, 0.7364], ["Zr", 0.4134, 0.3431, 0.7023], ["O", 0.5452, 0.8148, 0.853], ["Zr", 0.3008, 0.5639, 0.7631], ["O", 0.9937, 0.7352, 0.7971], ["O", 0.7, 0.0285, 0.7333], ["O", 0.4822, 0.6835, 0.9075], ["Zr", 0.1239, 0.6541, 0.9338], ["Zr", 0.9712, 0.5285, 0.8103], ["Zr", 0.9237, 0.7135, 0.8674], ["O", 0.1817, 0.5329, 0.9039], ["Zr", 0.5032, 0.6886, 0.7], ["O", 0.607, 0.1884, 0.8741], ["Zr", 0.0306, 0.3556, 0.6986], ["O", 0.6355, 0.9907, 0.9066], ["O", 0.8198, 0.6557, 0.9631], ["O", 0.9914, 0.9536, 0.7395], ["O", 0.3469, 0.179, 0.6712], ["O", 0.1753, 0.3358, 0.6714], ["O", 0.9017, 0.2655, 0.9066], ["O", 0.5141, 0.0214, 0.961], ["O", 0.5085, 0.0042, 0.6703], ["O", 0.8004, 0.0507, 0.8507], ["Ba", 0.5428, 0.3107, 0.7767], ["O", 0.67, 0.3366, 0.9609], ["O", 0.793, 0.5259, 0.844], ["O", 0.7409, 0.6638, 0.8981], ["O", 0.9169, 0.6467, 0.7338], ["O", 0.3174, 0.9147, 0.7796], ["O", 0.3204, 0.6565, 0.9612], ["O", 0.1145, 0.6945, 0.8468], ["O", 0.6076, 0.3943, 0.7191], ["O", 0.3529, 0.6678, 0.67], ["O", 0.0177, 0.7145, 0.9065], ["O", 0.2894, 0.3769, 0.7857], ["Zr", 0.7085, 0.8424, 0.8887], ["Zr", 0.3214, 0.718, 0.8674], ["O", 0.0085, 0.0191, 0.9627], ["O", 0.1544, 0.814, 0.6692], ["O", 0.819, 0.6444, 0.6696], ["Zr", 0.3151, 0.3624, 0.8309], ["Ba", 0.2128, 0.9164, 0.7174], ["Ba", 0.2231, 0.0228, 0.9156], ["O", 0.9853, 0.9914, 0.6716], ["O", 0.1406, 0.0486, 0.7985], ["O", 0.4941, 0.5026, 0.9616], ["O", 0.3761, 0.9146, 0.8431], ["Zr", 0.3323, 0.4626, 0.9264], ["O", 0.4285, 0.2575, 0.8384], ["O", 0.7964, 0.8053, 0.8493], ["O", 0.5014, 0.5148, 0.6702], ["Zr", 0.9879, 0.1552, 0.9343], ["O", 0.9815, 0.4882, 0.6714], ["Zr", 0.1896, 0.8859, 0.8169], ["O", 0.2663, 0.5101, 0.8512], ["O", 0.3196, 0.8173, 0.9079], ["O", 0.1699, 0.2761, 0.9065]]}, "definitions": "The barrier for holes is the channel's valence edge less the insulator's, and that for electrons is the insulator's conduction edge less the channel's. By our own rule, the glass's valence edge passes over one filled level for every 20 anions, which in oxides usually puts it 0.2 to 0.7 eV under the highest, and with nitrogen can put it further. Its conduction edge passes over up to as many empty levels that are spread over fewer than ten atoms.", "run_times": ["r²SCAN and HSE06 on the channel's crystal (8 atoms): 8 s on 16 vCPUs (Intel Xeon).", "melt, quench and vibrations of the glass with PET-MAD, 6 runs (99 atoms): 1,685 to 2,262 s each on 4 vCPUs (AMD EPYC, Intel Xeon).", "r²SCAN relaxation of the glass in the DFT code, 6 runs (99 atoms): 126 to 374 s each on 16 vCPUs (AMD EPYC).", "levels of the glass in the DFT code, once with HSE06 and twice with dielectric-dependent PBE0, 6 runs (99 atoms): 277 to 723 s each on 16 vCPUs (AMD EPYC, Intel Xeon).", "melt and quench of the insulator on the channel with PET-MAD, 10 runs (270 atoms): 706 to 1,478 s each on 16 vCPUs (AMD EPYC, Intel Xeon).", "r²SCAN relaxation of the stack in the DFT code, 10 runs (366 atoms): 231 to 493 s each on 16 vCPUs (AMD EPYC, Intel Xeon)."]}